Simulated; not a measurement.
{"material": "amorphous Zr₀.₉Mg₀.₁O₁.₉ on monolayer MoS₂", "family": "amorphous insulators on monolayer channels", "design": {"channel": "MoS2", "host": "Zr", "guest": "Mg", "share": 0.1, "nitrogen": 0}, "what": "one periodic stack of amorphous Zr₀.₉Mg₀.₁O₁.₉ and monolayer MoS₂, with two interfaces", "formula": "Mg4Mo12Zr35H8O78S24", "method": "A stack is periodic, with one perfect trigonal prismatic sheet of 12 formula units between the two faces of a film of the insulator. The film was melted and quenched alone by the learned potential PET-MAD, with every mass set to 25 u, and four hydrogens on each face, which extra anions balance (two H₂O in an oxide). Restraints kept it within 21 Å, the anions apart, and each hydrogen on an anion near its face. That potential, with D3's dispersion, laid the sheet on the film and set the stack's height. Then r²SCAN+rVV10 relaxed its atoms for up to about eight steps at Γ, and r²SCAN at one other k-point lined up the sheet and the film's middle by the potentials at their atoms. The insulator's edges are medians over 6 cells of the glass alone, which PET-MAD quenched and r²SCAN relaxed. They are from PBE0 with 1/ε∞ of exact exchange, in one snapshot of PET-MAD's zero-point and 300 K vibrations. The sheet is cut from the 2H crystal, as r²SCAN+rVV10 relaxes that. Its edges are the free sheet's in HSE06, each moved as spin–orbit coupling moves r²SCAN's. The code is our DFT code, but for the crystal, the spin–orbit shifts and the glass's ε∞, which are VASP's.", "check_against_measurements": {"summary": "This method failed its check, against 20 barriers for holes by photoemission on MoS₂ and WS₂ of one or more layers. A change of insulator was 1.31 eV off (root mean square), where 0.5 was allowed and predicting no change gives 1.28. The values were 1.0 eV off, and the worst, one each of TiO₂ and ZnO, 2.5 eV. Three changes of channel on silica were 0.95 eV off, against 0.57. Six conduction edges by internal photoemission were from 0.4 eV too low to 1.4 eV too high. These figures are from before hydrogen was tethered to the anions in the melt. The channel's gap, which the barrier for electrons subtracts, is unchecked, as are the density, the permittivity and the bonds.", "properties": {}}, "caveats": ["The barriers rest on the dipoles of the film's faces, which the potential and the assumed amount of hydrogen set, and the standard errors leave that out. The potential feels no long-range field, and nothing keeps a film unpolarised. So a stack's barriers are for the film's middle, between faces whose own can differ by 2 eV. An insulator that is grown on a sheet may meet it quite differently, and its screening of the sheet's gap isn't included.", "A stack has a gap if r²SCAN gives it over 0.3 eV at its one k-point. The others are averaged in, and the mean is unsound if they are the majority.", "By our own rule, a cell is partly crystallised if its cations' strongest Bragg peak is over half a perfect crystal's. Glassy ones have 0.15 to 0.4 of it, and some lie between.", "The hybrid's gaps of these glasses can miss those of real films by about 2 eV either way. Silica's is 9.9 eV against a measured 8.9 (Afanas'ev and Stesmans, 2000).", "The quick quench leaves defects in some films, such as molecules of water, or silicon with under four anions."], "against_photoemission": "This very pair wasn't compared. In the check's ZrO₂ on monolayer MoS₂, the barrier for holes is 1.51 eV below one group's measured value. In the check's ZrO₂ on multilayer MoS₂, the barrier for holes is 0.23 eV above one group's measured value. Those two groups' measurements conflict by about 1.7 eV, once the calculated change with thickness is allowed for. This design may miss by another amount.", "this_stack": {"electron_barrier_ev": 2.239, "hole_barrier_ev": 1.192, "r2scan_gap_at_one_k_point_ev": 2.111}, "mean_of_all_stacks": {"electron_barrier_ev": 2.022, "hole_barrier_ev": 1.409, "percent_with_a_gap": 100.0}, "partly_crystallised": false, "strongest_bragg_peak_of_the_cations": 0.347, "closest_pair_across_without_hydrogen": {"atoms": "S–O", "angstrom": 3.04}, "hydrogens_on_no_anion": 0, "oxygens_with_two_or_more_hydrogens": 0, "quench_ps": 15.0, "structure_from_learned_potential": {"lattice_angstrom": [[11.0, 0.0, 0.0], [-5.5, 9.526, 0.0], [0.0, 0.0, 24.645]], "sites_fractional": [["Mo", 0.1651, 0.6596, 0.0646], ["S", 0.8309, 0.3259, 0.0019], ["S", 0.8325, 0.3271, 0.1282], ["Mo", 0.333, 0.9941, 0.0658], ["S", 0.9982, 0.6597, 0.0018], ["S", 0.9978, 0.6593, 0.1277], ["Mo", 0.1643, 0.1583, 0.0648], ["S", 0.8312, 0.8259, 0.0026], ["S", 0.8318, 0.8263, 0.1287], ["Mo", 0.3314, 0.492, 0.0643], ["S", 0.9967, 0.1585, 0.0023], ["S", 0.9987, 0.1604, 0.1282], ["Mo", 0.4994, 0.827, 0.0659], ["S", 0.1645, 0.4924, 0.0013], ["S", 0.1648, 0.4919, 0.1266], ["Mo", 0.4999, 0.3261, 0.065], ["S", 0.1661, 0.9917, 0.0024], ["S", 0.1652, 0.9932, 0.1284], ["Mo", 0.6655, 0.6589, 0.0658], ["S", 0.3321, 0.3252, 0.0017], ["S", 0.3322, 0.3253, 0.1269], ["Mo", 0.8314, 0.9927, 0.0657], ["S", 0.4999, 0.6607, 0.0025], ["S", 0.4964, 0.6579, 0.1288], ["Mo", 0.6654, 0.1604, 0.0655], ["S", 0.334, 0.828, 0.0029], ["S", 0.3316, 0.8261, 0.1284], ["Mo", 0.8311, 0.4923, 0.065], ["S", 0.499, 0.1595, 0.0023], ["S", 0.4995, 0.1611, 0.1288], ["Mo", 0.9985, 0.8263, 0.0653], ["S", 0.6654, 0.4936, 0.0022], ["S", 0.6654, 0.4925, 0.1284], ["Mo", 0.9973, 0.3256, 0.0647], ["S", 0.6654, 0.9934, 0.0026], ["S", 0.6656, 0.9943, 0.129], ["O", 0.4264, 0.052, 0.3174], ["Mg", 0.942, 0.5422, 0.7361], ["O", 0.2611, 0.0468, 0.7873], ["O", 0.6248, 0.5575, 0.5941], ["Zr", 0.4894, 0.4211, 0.4323], ["O", 0.2276, 0.5153, 0.8197], ["O", 0.9582, 0.7444, 0.5829], ["O", 0.7311, 0.9336, 0.7102], ["O", 0.6886, 0.2096, 0.2806], ["Zr", 0.5728, 0.4706, 0.7385], ["O", 0.2569, 0.6632, 0.3281], ["O", 0.7418, 0.1382, 0.608], ["Zr", 0.5113, 0.8114, 0.7251], ["O", 0.2291, 0.4767, 0.5155], ["O", 0.5287, 0.7178, 0.6541], ["Zr", 0.8477, 0.2989, 0.5543], ["O", 0.3678, 0.3614, 0.586], ["O", 0.4568, 0.1708, 0.5865], ["Mg", 0.9147, 0.0386, 0.4949], ["O", 0.1056, 0.7113, 0.767], ["O", 0.255, 0.4118, 0.2382], ["O", 0.7415, 0.392, 0.5863], ["O", 0.5448, 0.3382, 0.7949], ["O", 0.1006, 0.2202, 0.7763], ["Zr", 0.0948, 0.3784, 0.4512], ["O", 0.2964, 0.4248, 0.4042], ["Zr", 0.8134, 0.8084, 0.7331], ["O", 0.1592, 0.7978, 0.4958], ["Zr", 0.0105, 0.8069, 0.4513], ["O", 0.0003, 0.2346, 0.5199], ["O", 0.0253, 0.4033, 0.6001], ["O", 0.3614, 0.3754, 0.7178], ["O", 0.9209, 0.8944, 0.7998], ["O", 0.3916, 0.9038, 0.7592], ["O", 0.9459, 0.4252, 0.4849], ["O", 0.1547, 0.0179, 0.4434], ["O", 0.5937, 0.6378, 0.4055], ["O", 0.125, 0.1116, 0.8917], ["O", 0.5061, 0.5417, 0.5045], ["O", 0.7925, 0.6005, 0.7225], ["O", 0.1556, 0.6271, 0.2308], ["Zr", 0.2955, 0.335, 0.3167], ["O", 0.397, 0.2593, 0.3734], ["Zr", 0.6487, 0.7519, 0.4815], ["O", 0.6926, 0.2037, 0.4919], ["O", 0.8848, 0.0009, 0.5789], ["Zr", 0.3132, 0.0479, 0.507], ["O", 0.1363, 0.1707, 0.638], ["Zr", 0.2057, 0.8918, 0.7218], ["O", 0.5462, 0.0884, 0.8511], ["O", 0.7237, 0.963, 0.4643], ["Zr", 0.5981, 0.1745, 0.653], ["O", 0.9063, 0.6111, 0.4158], ["O", 0.1558, 0.104, 0.3267], ["O", 0.1639, 0.0214, 0.5575], ["O", 0.914, 0.61, 0.3076], ["Zr", 0.2689, 0.7115, 0.8105], ["Zr", 0.2018, 0.418, 0.7502], ["O", 0.953, 0.4045, 0.3797], ["O", 0.4963, 0.8266, 0.2546], ["O", 0.9975, 0.169, 0.4197], ["Mg", 0.3779, 0.8854, 0.6032], ["O", 0.4111, 0.557, 0.3153], ["O", 0.1966, 0.5987, 0.4273], ["Zr", 0.5759, 0.0149, 0.4484], ["Zr", 0.0995, 0.0678, 0.8144], ["O", 0.6638, 0.4384, 0.4766], ["Zr", 0.3417, 0.2405, 0.656], ["O", 0.5291, 0.9533, 0.6552], ["Zr", 0.5833, 0.9903, 0.3051], ["O", 0.7928, 0.0429, 0.3196], ["Zr", 0.7027, 0.9201, 0.6234], ["O", 0.4402, 0.3203, 0.2718], ["O", 0.401, 0.034, 0.4314], ["O", 0.6049, 0.6707, 0.7542], ["O", 0.4012, 0.2589, 0.4893], ["O", 0.0504, 0.442, 0.7198], ["O", 0.5984, 0.7921, 0.5574], ["O", 0.2623, 0.4747, 0.6384], ["O", 0.644, 0.1873, 0.7295], ["O", 0.2403, 0.7772, 0.8792], ["Mg", 0.8529, 0.2478, 0.3287], ["O", 0.3106, 0.6444, 0.7234], ["Zr", 0.9617, 0.0509, 0.3556], ["O", 0.5682, 0.3595, 0.6704], ["Zr", 0.0093, 0.9356, 0.6127], ["Zr", 0.78, 0.6512, 0.3474], ["Zr", 0.3263, 0.6334, 0.2562], ["O", 0.9606, 0.5642, 0.6589], ["O", 0.8032, 0.7938, 0.6476], ["Zr", 0.2685, 0.0266, 0.3726], ["O", 0.4939, 0.7905, 0.8135], ["Zr", 0.1537, 0.5836, 0.6527], ["O", 0.9024, 0.8516, 0.3782], ["Zr", 0.7788, 0.3722, 0.4328], ["Zr", 0.5546, 0.3754, 0.5504], ["O", 0.0409, 0.9133, 0.6966], ["Zr", 0.5559, 0.266, 0.3148], ["Zr", 0.0578, 0.6153, 0.3565], ["O", 0.3056, 0.6867, 0.5822], ["O", 0.8586, 0.8269, 0.4884], ["O", 0.1402, 0.8196, 0.378], ["O", 0.6591, 0.4338, 0.3699], ["Zr", 0.3908, 0.653, 0.3853], ["Zr", 0.8153, 0.604, 0.6288], ["O", 0.6767, 0.1829, 0.3875], ["O", 0.0571, 0.2754, 0.311], ["O", 0.456, 0.7583, 0.4618], ["Zr", 0.2761, 0.7049, 0.5026], ["O", 0.2217, 0.8012, 0.6542], ["O", 0.422, 0.937, 0.5246], ["Zr", 0.4501, 0.5917, 0.5902], ["O", 0.3755, 0.0898, 0.6885], ["O", 0.7108, 0.7025, 0.2844], ["O", 0.5195, 0.8796, 0.373], ["Zr", 0.4854, 0.1313, 0.7833], ["Zr", 0.1482, 0.3177, 0.5821], ["H", 0.6453, 0.728, 0.2704], ["H", 0.0616, 0.2764, 0.2717], ["H", 0.2877, 0.3824, 0.207], ["H", 0.0791, 0.6289, 0.2129], ["H", 0.1497, 0.1896, 0.9152], ["H", 0.2417, 0.8364, 0.9078], ["H", 0.5477, 0.0032, 0.8583], ["H", 0.5253, 0.7276, 0.8257]]}, "structure_after_r2scan": {"lattice_angstrom": [[11.0, 0.0, 0.0], [-5.5, 9.526, 0.0], [0.0, 0.0, 24.645]], "sites_fractional": [["Mo", 0.1207, 0.6137, 0.0725], ["S", 0.7873, 0.281, 0.0094], ["S", 0.7884, 0.2808, 0.1363], ["Mo", 0.2879, 0.9475, 0.0737], ["S", 0.9539, 0.614, 0.0094], ["S", 0.9549, 0.6145, 0.1365], ["Mo", 0.1205, 0.1132, 0.0726], ["S", 0.7873, 0.7799, 0.0096], ["S", 0.788, 0.7813, 0.1366], ["Mo", 0.2873, 0.4472, 0.0726], ["S", 0.9541, 0.1136, 0.0092], ["S", 0.9542, 0.114, 0.1361], ["Mo", 0.4547, 0.7813, 0.0732], ["S", 0.1211, 0.4474, 0.0088], ["S", 0.1203, 0.447, 0.1353], ["Mo", 0.455, 0.2804, 0.073], ["S", 0.1217, 0.9467, 0.0097], ["S", 0.1206, 0.9473, 0.1366], ["Mo", 0.6212, 0.614, 0.0735], ["S", 0.2882, 0.2806, 0.0095], ["S", 0.2872, 0.2792, 0.1352], ["Mo", 0.7876, 0.9472, 0.0727], ["S", 0.4549, 0.6147, 0.0099], ["S", 0.4532, 0.6141, 0.1367], ["Mo", 0.6212, 0.1142, 0.0729], ["S", 0.2881, 0.7815, 0.0101], ["S", 0.2869, 0.7788, 0.1368], ["Mo", 0.7878, 0.4475, 0.0732], ["S", 0.454, 0.1134, 0.0097], ["S", 0.4553, 0.1145, 0.1369], ["Mo", 0.9544, 0.7807, 0.073], ["S", 0.6213, 0.4477, 0.0099], ["S", 0.621, 0.447, 0.1368], ["Mo", 0.9542, 0.2805, 0.0724], ["S", 0.6206, 0.9473, 0.0094], ["S", 0.6223, 0.9486, 0.1361], ["O", 0.4319, 0.0694, 0.3177], ["Mg", 0.9514, 0.5452, 0.7329], ["O", 0.2698, 0.05, 0.7869], ["O", 0.6373, 0.5693, 0.5948], ["Zr", 0.5043, 0.4381, 0.4304], ["O", 0.2442, 0.5127, 0.8131], ["O", 0.9767, 0.767, 0.5779], ["O", 0.7417, 0.9406, 0.708], ["O", 0.6891, 0.2263, 0.2759], ["Zr", 0.5777, 0.4705, 0.7308], ["O", 0.288, 0.717, 0.3291], ["O", 0.7619, 0.157, 0.6061], ["Zr", 0.5228, 0.8182, 0.7219], ["O", 0.2487, 0.4953, 0.5128], ["O", 0.5457, 0.7294, 0.6508], ["Zr", 0.8638, 0.3156, 0.5503], ["O", 0.382, 0.372, 0.5813], ["O", 0.4921, 0.1962, 0.5821], ["Mg", 0.9275, 0.0541, 0.492], ["O", 0.1162, 0.7111, 0.7661], ["O", 0.2733, 0.4365, 0.2364], ["O", 0.776, 0.4308, 0.5753], ["O", 0.5531, 0.3427, 0.7889], ["O", 0.1126, 0.2226, 0.7702], ["Zr", 0.1152, 0.3977, 0.4493], ["O", 0.308, 0.442, 0.4009], ["Zr", 0.8207, 0.8114, 0.7309], ["O", 0.1724, 0.8156, 0.4956], ["Zr", 0.0234, 0.8189, 0.4497], ["O", 0.0186, 0.2502, 0.5167], ["O", 0.041, 0.4217, 0.5953], ["O", 0.3714, 0.3716, 0.7071], ["O", 0.9273, 0.8973, 0.798], ["O", 0.4004, 0.9058, 0.7584], ["O", 0.9629, 0.4397, 0.4785], ["O", 0.1671, 0.0343, 0.45], ["O", 0.6036, 0.6548, 0.4027], ["O", 0.1304, 0.1202, 0.889], ["O", 0.5243, 0.5574, 0.5023], ["O", 0.8012, 0.606, 0.7173], ["O", 0.1155, 0.5872, 0.2549], ["Zr", 0.2981, 0.3518, 0.3171], ["O", 0.4071, 0.2772, 0.3721], ["Zr", 0.6621, 0.7697, 0.4784], ["O", 0.7087, 0.2249, 0.4879], ["O", 0.9043, 0.0122, 0.5756], ["Zr", 0.3316, 0.0636, 0.5085], ["O", 0.1501, 0.1838, 0.6313], ["Zr", 0.215, 0.8954, 0.7233], ["O", 0.5375, 0.0849, 0.8521], ["O", 0.738, 0.982, 0.4623], ["Zr", 0.6156, 0.177, 0.6552], ["O", 0.9181, 0.6279, 0.4106], ["O", 0.1652, 0.1231, 0.3288], ["O", 0.2333, 0.0266, 0.5821], ["O", 0.9294, 0.647, 0.3032], ["Zr", 0.2817, 0.7076, 0.8076], ["Zr", 0.216, 0.418, 0.7418], ["O", 0.9618, 0.4297, 0.3693], ["O", 0.4949, 0.8439, 0.2512], ["O", 0.0093, 0.1907, 0.415], ["Mg", 0.376, 0.9059, 0.6025], ["O", 0.4121, 0.5793, 0.3136], ["O", 0.2105, 0.617, 0.4245], ["Zr", 0.5938, 0.0386, 0.4452], ["Zr", 0.1062, 0.0719, 0.8115], ["O", 0.6798, 0.4575, 0.4708], ["Zr", 0.3554, 0.2272, 0.643], ["O", 0.5402, 0.9598, 0.6505], ["Zr", 0.5879, 0.0079, 0.302], ["O", 0.7995, 0.0648, 0.3142], ["Zr", 0.7182, 0.9315, 0.6206], ["O", 0.4426, 0.339, 0.2705], ["O", 0.4124, 0.0474, 0.4313], ["O", 0.6118, 0.6726, 0.7491], ["O", 0.4188, 0.2735, 0.487], ["O", 0.0632, 0.4466, 0.7146], ["O", 0.6143, 0.8056, 0.5546], ["O", 0.2789, 0.4905, 0.6349], ["O", 0.6585, 0.1852, 0.7315], ["O", 0.2655, 0.7768, 0.8791], ["Mg", 0.861, 0.2699, 0.3206], ["O", 0.3237, 0.6498, 0.7204], ["Zr", 0.9662, 0.0697, 0.3518], ["O", 0.5864, 0.3568, 0.6658], ["Zr", 0.0293, 0.9516, 0.6138], ["Zr", 0.7899, 0.6721, 0.3453], ["Zr", 0.3258, 0.652, 0.2574], ["O", 0.9764, 0.5792, 0.6559], ["O", 0.8229, 0.8099, 0.6455], ["Zr", 0.2793, 0.0477, 0.3748], ["O", 0.5066, 0.7922, 0.8098], ["Zr", 0.1689, 0.5972, 0.6503], ["O", 0.9103, 0.8732, 0.3758], ["Zr", 0.7976, 0.3942, 0.4271], ["Zr", 0.5779, 0.3964, 0.5466], ["O", 0.0565, 0.927, 0.6966], ["Zr", 0.5605, 0.2844, 0.3121], ["Zr", 0.0744, 0.6387, 0.3479], ["O", 0.317, 0.7065, 0.5802], ["O", 0.8704, 0.841, 0.4845], ["O", 0.1473, 0.8418, 0.3764], ["O", 0.6702, 0.4532, 0.365], ["Zr", 0.4048, 0.6783, 0.3841], ["Zr", 0.8357, 0.6206, 0.6237], ["O", 0.6884, 0.2042, 0.3832], ["O", 0.0683, 0.2917, 0.306], ["O", 0.4712, 0.7767, 0.4601], ["Zr", 0.2922, 0.7248, 0.5014], ["O", 0.2316, 0.808, 0.6561], ["O", 0.4375, 0.9535, 0.5232], ["Zr", 0.4655, 0.604, 0.5875], ["O", 0.3941, 0.0917, 0.6874], ["O", 0.7045, 0.7051, 0.2826], ["O", 0.5411, 0.9041, 0.3714], ["Zr", 0.4937, 0.1362, 0.7818], ["Zr", 0.1645, 0.3352, 0.5797], ["H", 0.6323, 0.72, 0.268], ["H", 0.0757, 0.3018, 0.2668], ["H", 0.3403, 0.4216, 0.2158], ["H", 0.0412, 0.6037, 0.243], ["H", 0.161, 0.206, 0.9086], ["H", 0.2959, 0.8655, 0.8969], ["H", 0.5535, 0.0072, 0.8572], ["H", 0.5383, 0.7278, 0.8199]]}, "definitions": "The barrier for holes is the channel's valence edge less the insulator's, and that for electrons is the insulator's conduction edge less the channel's. By our own rule, the glass's valence edge passes over one filled level for every 20 anions, which in oxides usually puts it 0.2 to 0.7 eV under the highest, and with nitrogen can put it further. Its conduction edge passes over up to as many empty levels that are spread over fewer than ten atoms.", "run_times": ["r²SCAN and HSE06 on the channel in our DFT code, 2 runs (3 to 12 atoms): 8 to 30 s each on 16 vCPUs (AMD EPYC, Intel Xeon).", "melt, quench and vibrations of the glass with PET-MAD, 6 runs (104 atoms): 2,527 to 2,628 s each on 4 vCPUs (AMD EPYC).", "r²SCAN relaxation of the glass in our DFT code, 6 runs (104 atoms): 164 to 568 s each on 16 vCPUs (AMD EPYC).", "levels of the glass in our DFT code, once with HSE06 and twice with dielectric-dependent PBE0, 6 runs (104 atoms): 197 to 679 s each on 16 vCPUs (AMD EPYC, Intel Xeon).", "melt and quench of the film with PET-MAD, 16 runs (125 atoms): 1,475 to 3,517 s each on 4 vCPUs (AMD EPYC).", "relaxation of the sheet on the film with PET-MAD and D3, 16 runs (161 atoms): 392 to 826 s each on 4 vCPUs (AMD EPYC).", "r²SCAN+rVV10 relaxation of the stack in our DFT code, 16 runs (161 atoms): 52 to 155 s each on 16 vCPUs (AMD EPYC, Intel Xeon)."]}